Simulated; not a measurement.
{"formula": "YAuAl4", "space_group": "Cmcm", "property": "plasma frequency and Fermi velocity", "method": {"name": "r²SCAN", "program": "The DFT code and BoltzTraP2 26.3.1", "known_error": "In our tests on 28 metals, its plasma frequencies missed the measured ones by 13% in the median and were mostly too high, most of all in the magnets Fe and FeSn, at 1.7 and 2.6 times the measured."}, "notes": ["BoltzTraP2 interpolated the bands from 1122 irreducible k-points. The sums over the Fermi surface are at 300 K, without spin–orbit coupling. The plasma frequency is Drude's, unscreened. All electrons are taken to have one mean free path λ, which isn't calculated. Correlations that make electrons heavier are left out."], "values": {"plasma_frequency_eV": 3.94, "rms_fermi_velocity_1e5_m_per_s": 6.65, "resistivity_times_mean_free_path_1e-16_ohm_m2": 22.7, "lowest_plasma_frequency_eV": 3.83, "highest_plasma_frequency_eV": 4.03, "resistivity_times_mean_free_path_along_best_axis_1e-16_ohm_m2": 20.5, "resistivity_times_mean_free_path_along_worst_axis_1e-16_ohm_m2": 25.0}, "structure": {"cell": {"a": 4.185, "b": 15.737, "c": 6.826}, "sites": [["Y", "4c", 0, 0.3872, 0.25], ["Au", "4c", 0, 0.7313, 0.25], ["Al", "4a", 0, 0, 0], ["Al", "4c", 0, 0.571, 0.25], ["Al", "8f", 0, 0.1758, 0.0538]], "relaxed_in": "r²SCAN", "starting_structure": "a calculated one from the Alexandria database"}, "ground_state": {"method": "r²SCAN", "program": "dft", "energy_above_hull_meV_per_atom": 72, "magnetic_order": "none"}, "notes_on_the_results": {"notes": ["The plasma frequency is 4.03 eV along b, 3.96 along a and 3.83 along c, with a root mean square of 3.94. On their own k-mesh, these sums have 0.25 states per eV and atom at the Fermi level.", "The resistivity times λ is 20.5 × 10⁻¹⁶ Ω m² along b, 23.2 along a and 25.0 along c, with a harmonic mean of 22.7."]}, "run_times": {"this_property": ["r²SCAN single point with band energies, 7 runs (12 atoms, 240 k-points): from 4 s (bands at 80 k-points) to 17 s (bands at 436 k-points) on 16 vCPUs, summing to 72 s.", "BoltzTraP2, band interpolation and Boltzmann transport, 4 runs (12 atoms, 6 bands): from 6 s (80 irreducible k-points) to 11 s (1,122 irreducible k-points) on 4 vCPUs (Intel Xeon), summing to 31 s.", "Together these used 21 vCPU-minutes."]}}